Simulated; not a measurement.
{"formula": "NaCoF3", "space_group": "Pnma", "property": "electronic permittivity and Born charges", "method": {"name": "HSE06 perturbation theory, with the ions held, on the structure from r²SCAN+U (U = 2.3 eV on Co), in its magnetic order", "program": "dft", "known_error": "In our tests of HSE06 on 15 magnetic insulators, beside four in which it gave no value or didn't finish, the electronic permittivity was typically 6% from the measured one, and no crystal's mean error was much over 10%, except in two compounds of Eu, whose values were 20 and 51% too high."}, "notes": ["The indices and the reflectance, at normal incidence, hold well below the gap and above the vibrations, and the polarisability is by Clausius and Mossotti's relation. A single permittivity is a mean over directions, and the single index and the reflectance follow from the mean electronic permittivity. The principal indices are listed lowest first, and the birefringence is their spread.", "Tensors have x along a and y in the plane of a and b, and a Born tensor is that of the atom at its site's listed position, with a row for each direction of the field. An element's sites are numbered in the structure's order.", "The structure's stability wasn't tested in HSE06.", "The remaining notes are on the crystal's structure and ground state.", "In our tests on five chlorides and bromides, the gap in r²SCAN with a U was up to 1.5 eV too narrow. We have tested no fluoride, whose gap may be several eV too narrow.", "r²SCAN+U can choose the wrong magnetic order, or give one to a crystal that really has none."], "structure": {"cell": {"a": 5.612, "b": 7.722, "c": 5.406}, "sites": [["Na", "4c", 0.0615, 0.25, 0.4858], ["Co", "4a", 0, 0, 0], ["F", "4c", 0.4549, 0.25, 0.6135], ["F", "8d", 0.1971, 0.5568, 0.6931]], "relaxed_in": "r²SCAN+U (U = 2.3 eV on Co)", "starting_structure": "a measured one from the Crystallography Open Database"}, "values": {"electronic_permittivity": 2.18, "refractive_index": 1.48, "principal_refractive_indices": [1.474, 1.475, 1.478], "birefringence": 0.004, "reflectance_below_the_gap": 0.037, "electronic_polarisability_Å3_per_formula_unit": 3.94, "electronic_permittivity_tensor": [[2.19, 0, 0], [0, 2.17, 0], [0, 0, 2.18]], "born_charges_e": [{"site": "Na", "mean": 1.09, "tensor": [[1.09, 0, 0.03], [0, 1.1, 0], [0.01, 0, 1.09]]}, {"site": "Co", "mean": 2.2, "tensor": [[2.19, -0.02, -0.08], [-0.05, 2.21, -0.06], [0.08, 0.15, 2.2]]}, {"site": "F1", "mean": -1.09, "tensor": [[-0.75, 0, -0.01], [0, -1.64, 0], [0.03, 0, -0.88]]}, {"site": "F2", "mean": -1.1, "tensor": [[-1.26, 0.03, 0.42], [0.04, -0.83, 0], [0.42, 0, -1.21]]}]}, "measured": ["Measured: refractive index 1.455 (at 589 nm)."], "ground_state": {"method": "r²SCAN+U", "program": "dft", "energy_above_hull_meV_per_atom": 0, "magnetic_order": "antiferromagnetic"}, "run_times": {"this_property": ["HSE06 single point (20 atoms, 18 k-points, spin-polarised): 5.0 min on 16 vCPUs (AMD EPYC).", "HSE06 DFPT permittivity and Born charges with their ground state (20 atoms, 18 k-points, further k-points of its own for the field's response, spin-polarised): 6.2 min on 16 vCPUs (AMD EPYC).", "Together these used 3.0 vCPU-hours."]}}